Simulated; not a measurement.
{"material": "amorphous SiO₂/largely crystalline HfO₂ with an oxide layer of 50% Li and 50% Nb", "family": "dipole layers between amorphous silica and largely crystalline hafnia", "design": {"dopant": "Li", "codopant": "Nb", "share": 50}, "added_cations_1e14_per_cm2": {"Li": 3.63, "Nb": 3.63}, "method": "Learned potentials made this structure. NEP89 quenched the two films, and PET-MAD relaxed them, and then, with every mass set to 25 u, melted the middle of the stack at 5000 K, held it at 3200 K for 4.5 ps, cooled it to 1400 K in 9 ps and then to 100 K, and relaxed it. r²SCAN at 500 eV (PAW, Γ point, dipole correction) then relaxed it for up to 12 steps, towards 0.12 eV/Å. Atoms tagged 0 stayed where the potentials put them, and those tagged 2 moved as one body. The undoped stacks' and crystalline oxides' values were calculated beforehand in the DFT code, with the same PAW files. A threshold shift is the vacuum step of a blank, which is the same stack with a layer of HfO₂, less this stack's.", "check_against_measurements": "This method missed its check: for six elements, differences between mean shifts were 0.32 V off, where 0.25 was allowed and predicting no change gives 0.44. That supports a large change's direction, and not its size. The other quantities are unchecked. No measured shift was compared for Li. No measured shift was compared for Nb.", "limits": "There is no silicon channel, gate metal or fixed charge, and the layer was put at the interface by hand. The potentials have no explicit long-range electrostatics. PET-MAD's energies favour large dipoles more than r²SCAN's do, so it probably exaggerates differences between layers. The slab's free faces can set its gap. The melt's height is fixed by an assumed volume for each oxide, which the added thickness mostly repeats.", "note": "This is one small glass. Its step scatters from glass to glass by 0.6 to 1.2 V, depending on the layer, so only the mean of many is a prediction. A state's shares are as the DFT code divides it among the atoms, and another division would give other shares.", "zero_of_the_shifts": "The blank only adds HfO₂ to HfO₂, which should shift nothing, yet its vacuum step lies 0.26 ± 0.05 V from that of the stack with no layer, for an unknown cause. So the zero of these shifts is unsure by about that much, and those from the blank were mostly more negative than the measured ones.", "threshold_shift_of_all_cells_V": {"mean": -0.575, "standard_error": 0.079, "cells": 125, "mean_from_the_stack_with_no_layer": -0.315}, "r2SCAN": {"vacuum_step_hafnia_less_silica_eV": -2.049, "slab_gap_eV": 3.038, "highest_filled_state_shares": {"O": 0.93, "Si": 0.04, "Hf": 0.0, "Li": 0.02, "Nb": 0.0}, "lowest_empty_state_shares": {"O": 0.33, "Si": 0.01, "Hf": 0.03, "Li": 0.01, "Nb": 0.62}, "threshold_shift_V": 1.08, "largest_force_left_eV_per_angstrom": 0.107, "dopants": {"Li": {"effective_coordination_number": 3.05, "oxygen_bond_angstrom": 1.958, "share_of_its_oxygens_on_Si": 0.55, "share_of_its_oxygens_on_Hf": 0.36}, "Nb": {"effective_coordination_number": 4.65, "oxygen_bond_angstrom": 1.922, "share_of_its_oxygens_on_Si": 0.29, "share_of_its_oxygens_on_Hf": 0.59}}, "Si_O_Si_bridges": 42, "oxygens_on_one_Si": 13, "O_O_bonds": 0}, "structure_from_the_learned_potentials": {"cell_angstrom": [10.5, 10.5, 29.0], "elements": "O O O Si O O Si O O Si Si Si O O Si Si O Si O Si O Si Si Si O O Si O Si O O O Si Si O O Si O O Si O O Si O O O O O O O O O O Si O Si Si O O Si O O O O O O O O Si O O O O Hf Hf O O O O O O O O Hf Hf O O Hf O O O Hf O O O O Hf Hf O O O O Hf O Hf O O O Hf O Hf Hf O O O O O Hf Hf Hf O O O Hf Hf O O Hf O Hf O O O Hf O Hf O O O O Hf O Hf O O O Li O Nb O O O Li O O Li O O Nb Li Nb O Nb O", "tags": "01101111001111000100001000001101110101111011110100001100111001111000101021211221222121121211111111222211122221221211122112212211122222112112221111111111111111111111", "positions_angstrom": [[9.99, 1.163, 5.514], [7.493, 0.465, 13.972], [4.795, 9.685, 12.902], [6.334, 0.602, 7.304], [10.487, 8.478, 9.435], [8.286, 3.883, 10.13], [9.362, 3.18, 13.124], [0.786, 9.12, 11.772], [8.33, 4.993, 8.006], [7.31, 4.896, 9.27], [0.009, 1.499, 9.332], [4.239, 8.752, 9.937], [7.937, 8.793, 10.237], [0.197, 2.74, 10.349], [10.016, 8.405, 7.894], [2.273, 7.023, 7.124], [2.165, 5.665, 6.226], [7.84, 7.487, 11.183], [5.89, 4.426, 8.59], [10.462, 2.546, 6.303], [2.137, 4.033, 8.295], [7.879, 7.685, 6.08], [4.41, 0.447, 11.901], [8.198, 4.75, 6.39], [9.816, 9.944, 7.394], [5.176, 10.099, 6.752], [4.969, 8.501, 6.974], [7.59, 0.715, 6.285], [7.028, 1.358, 12.702], [7.316, 6.246, 10.221], [8.616, 7.689, 7.518], [7.416, 0.522, 11.396], [9.878, 4.145, 10.498], [0.058, 7.944, 12.752], [2.608, 6.528, 8.649], [7.824, 2.775, 12.876], [9.007, 10.452, 6.069], [2.962, 1.074, 11.88], [2.556, 4.782, 10.854], [7.849, 10.386, 10.008], [0.56, 8.886, 17.025], [3.49, 7.952, 6.529], [5.204, 8.146, 12.598], [9.298, 7.309, 11.914], [9.169, 0.714, 9.67], [1.9, 7.529, 18.448], [8.546, 9.016, 5.317], [9.821, 4.378, 12.12], [6.987, 0.029, 8.669], [0.841, 7.789, 7.173], [8.214, 6.169, 5.547], [1.482, 3.083, 5.942], [4.516, 7.721, 11.175], [1.053, 9.028, 18.681], [6.249, 7.796, 6.236], [5.566, 3.624, 7.191], [1.945, 5.186, 9.455], [6.777, 7.768, 12.385], [1.145, 0.394, 9.678], [2.477, 4.132, 6.71], [10.492, 2.224, 7.886], [10.414, 1.914, 12.985], [4.762, 10.233, 10.419], [2.627, 8.856, 9.787], [4.684, 7.386, 13.944], [5.664, 2.043, 7.504], [4.088, 3.887, 6.563], [4.992, 8.235, 8.563], [1.151, 9.34, 10.169], [6.736, 4.058, 6.143], [0.259, 5.274, 9.713], [9.41, 3.754, 5.96], [3.558, 0.415, 21.669], [9.23, 0.323, 19.622], [2.146, 5.672, 22.154], [2.51, 3.93, 18.118], [9.908, 0.428, 15.86], [8.766, 2.174, 23.634], [8.768, 9.169, 23.635], [2.476, 5.646, 20.03], [1.03, 0.423, 21.869], [6.282, 3.924, 21.869], [0.709, 9.173, 23.681], [6.435, 5.508, 18.043], [10.062, 0.422, 23.261], [10.146, 5.821, 19.494], [10.184, 8.778, 19.571], [2.147, 9.172, 22.155], [5.308, 3.792, 17.995], [8.767, 5.674, 23.636], [7.172, 1.902, 16.321], [9.062, 3.921, 19.545], [7.682, 2.226, 19.951], [5.386, 0.471, 18.056], [7.616, 5.572, 20.036], [2.723, 0.508, 17.643], [3.678, 7.513, 19.52], [6.498, 2.171, 18.268], [8.81, 7.417, 21.677], [3.516, 9.17, 23.627], [8.81, 0.418, 21.678], [0.708, 2.173, 23.682], [1.043, 7.478, 15.363], [7.681, 9.16, 20.024], [1.21, 5.535, 18.2], [6.282, 0.425, 21.869], [3.557, 3.919, 21.671], [1.029, 3.922, 21.866], [4.81, 7.422, 23.256], [7.859, 4.056, 17.917], [7.398, 9.173, 22.162], [2.145, 2.173, 22.154], [2.282, 9.361, 19.877], [5.956, 2.172, 23.682], [4.645, 8.082, 17.568], [10.487, 3.839, 18.028], [10.167, 2.164, 19.809], [4.809, 0.421, 23.255], [10.062, 3.922, 23.26], [1.22, 2.235, 18.426], [2.465, 2.118, 20.006], [1.032, 7.422, 21.868], [6.283, 7.424, 21.871], [3.906, 3.958, 19.547], [4.81, 3.922, 23.255], [5.957, 5.672, 23.683], [7.448, 7.346, 18.108], [6.424, 9.232, 18.244], [4.895, 9.151, 19.801], [7.397, 2.173, 22.161], [3.515, 2.17, 23.625], [3.517, 5.674, 23.626], [0.71, 5.671, 23.681], [10.062, 7.421, 23.26], [8.006, 0.295, 18.092], [8.755, 7.304, 19.632], [3.559, 7.418, 21.67], [4.947, 2.168, 19.814], [1.278, 2.15, 16.379], [8.807, 3.921, 21.678], [7.397, 5.673, 22.163], [5.956, 9.174, 23.682], [3.871, 0.46, 19.468], [0.207, 6.098, 16.539], [1.155, 6.853, 13.318], [1.764, 0.673, 14.435], [2.015, 5.321, 12.577], [5.66, 6.022, 16.237], [1.067, 2.507, 14.491], [4.912, 5.881, 19.362], [0.511, 0.232, 18.52], [9.819, 3.596, 14.651], [2.675, 2.953, 11.53], [5.451, 1.618, 12.442], [2.525, 8.946, 15.554], [1.369, 0.399, 12.565], [6.959, 9.358, 16.259], [2.178, 3.636, 13.712], [1.46, 10.498, 16.208], [9.572, 4.426, 16.356], [8.014, 0.343, 15.797], [2.808, 6.302, 15.967], [4.343, 7.254, 15.82], [10.211, 8.57, 14.216]]}, "structure_after_r2SCAN": {"cell_angstrom": [10.5, 10.5, 29.0], "elements": "O O O Si O O Si O O Si Si Si O O Si Si O Si O Si O Si Si Si O O Si O Si O O O Si Si O O Si O O Si O O Si O O O O O O O O O O Si O Si Si O O Si O O O O O O O O Si O O O O Hf Hf O O O O O O O O Hf Hf O O Hf O O O Hf O O O O Hf Hf O O O O Hf O Hf O O O Hf O Hf Hf O O O O O Hf Hf Hf O O O Hf Hf O O Hf O Hf O O O Hf O Hf O O O O Hf O Hf O O O Li O Nb O O O Li O O Li O O Nb Li Nb O Nb O", "tags": "01101111001111000100001000001101110101111011110100001100111001111000101021211221222121121211111111222211122221221211122112212211122222112112221111111111111111111111", "positions_angstrom": [[9.99, 1.163, 5.514], [7.351, 0.486, 13.878], [4.762, 9.712, 12.861], [6.334, 0.602, 7.304], [10.459, 8.472, 9.436], [8.285, 3.87, 10.107], [9.251, 3.201, 13.046], [0.782, 9.093, 11.733], [8.33, 4.993, 8.006], [7.31, 4.896, 9.27], [0.008, 1.501, 9.328], [4.208, 8.772, 9.898], [7.901, 8.813, 10.254], [0.199, 2.75, 10.335], [10.016, 8.405, 7.894], [2.273, 7.023, 7.124], [2.165, 5.665, 6.226], [7.786, 7.493, 11.169], [5.89, 4.426, 8.59], [10.462, 2.546, 6.303], [2.137, 4.033, 8.295], [7.879, 7.685, 6.08], [4.331, 0.458, 11.859], [8.198, 4.75, 6.39], [9.816, 9.944, 7.394], [5.176, 10.099, 6.752], [4.969, 8.501, 6.974], [7.59, 0.715, 6.285], [6.918, 1.416, 12.622], [7.286, 6.243, 10.216], [8.616, 7.689, 7.518], [7.342, 0.6, 11.325], [9.878, 4.152, 10.465], [0.011, 7.934, 12.68], [2.608, 6.528, 8.649], [7.702, 2.833, 12.824], [9.007, 10.452, 6.069], [2.876, 1.059, 11.868], [2.564, 4.78, 10.845], [7.843, 10.399, 9.998], [0.343, 8.824, 16.884], [3.49, 7.952, 6.529], [5.151, 8.168, 12.55], [9.246, 7.298, 11.876], [9.184, 0.701, 9.691], [1.609, 7.432, 18.325], [8.546, 9.016, 5.317], [9.771, 4.4, 12.08], [6.987, 0.029, 8.669], [0.841, 7.789, 7.173], [8.214, 6.169, 5.547], [1.482, 3.083, 5.942], [4.47, 7.744, 11.135], [0.776, 8.947, 18.542], [6.249, 7.796, 6.236], [5.566, 3.624, 7.191], [1.949, 5.187, 9.447], [6.723, 7.78, 12.374], [1.142, 0.394, 9.672], [2.477, 4.132, 6.71], [10.492, 2.224, 7.886], [10.263, 1.906, 12.89], [4.693, 10.262, 10.379], [2.602, 8.851, 9.715], [4.555, 7.378, 13.844], [5.664, 2.043, 7.504], [4.088, 3.887, 6.563], [4.992, 8.235, 8.563], [1.14, 9.333, 10.131], [6.736, 4.058, 6.143], [0.265, 5.286, 9.698], [9.41, 3.754, 5.96], [3.251, 0.326, 21.53], [8.94, 0.228, 19.493], [1.838, 5.583, 22.015], [2.209, 3.838, 17.985], [9.682, 0.375, 15.778], [8.459, 2.084, 23.495], [8.461, 9.08, 23.496], [2.171, 5.55, 19.901], [0.723, 0.333, 21.73], [5.974, 3.834, 21.73], [0.401, 9.084, 23.542], [6.124, 5.436, 17.914], [9.755, 0.332, 23.122], [9.827, 5.724, 19.373], [9.889, 8.66, 19.398], [1.839, 9.083, 22.016], [4.999, 3.72, 17.862], [8.46, 5.584, 23.497], [6.909, 1.835, 16.203], [8.752, 3.826, 19.404], [7.375, 2.139, 19.807], [5.111, 0.388, 17.927], [7.302, 5.488, 19.903], [2.44, 0.409, 17.547], [3.396, 7.438, 19.38], [6.196, 2.102, 18.12], [8.502, 7.327, 21.538], [3.209, 9.081, 23.488], [8.503, 0.328, 21.539], [0.4, 2.084, 23.543], [0.878, 7.388, 15.279], [7.385, 9.076, 19.888], [0.9, 5.433, 18.107], [5.975, 0.335, 21.73], [3.25, 3.83, 21.532], [0.722, 3.833, 21.727], [4.502, 7.333, 23.117], [7.554, 3.991, 17.783], [7.091, 9.084, 22.023], [1.837, 2.084, 22.015], [1.988, 9.264, 19.754], [5.648, 2.083, 23.543], [4.378, 7.997, 17.47], [10.186, 3.74, 17.896], [9.861, 2.077, 19.677], [4.502, 0.332, 23.116], [9.755, 3.832, 23.121], [0.923, 2.132, 18.301], [2.168, 2.034, 19.876], [0.724, 7.332, 21.729], [5.976, 7.334, 21.732], [3.6, 3.873, 19.408], [4.502, 3.833, 23.116], [5.649, 5.582, 23.544], [7.16, 7.266, 17.975], [6.148, 9.15, 18.096], [4.607, 9.073, 19.684], [7.089, 2.084, 22.022], [3.208, 2.081, 23.486], [3.209, 5.584, 23.487], [0.402, 5.582, 23.542], [9.755, 7.332, 23.121], [7.746, 0.209, 17.953], [8.45, 7.214, 19.5], [3.252, 7.329, 21.53], [4.651, 2.089, 19.674], [1.075, 2.054, 16.258], [8.5, 3.831, 21.539], [7.09, 5.584, 22.024], [5.649, 9.085, 23.543], [3.591, 0.371, 19.335], [-0.031, 6.028, 16.433], [1.06, 6.806, 13.251], [1.553, 0.591, 14.303], [2.026, 5.314, 12.552], [5.398, 5.981, 16.123], [0.937, 2.47, 14.384], [4.607, 5.794, 19.246], [0.225, 0.137, 18.442], [9.72, 3.581, 14.573], [2.695, 2.966, 11.541], [5.344, 1.666, 12.369], [2.369, 8.85, 15.482], [1.234, 0.41, 12.419], [6.702, 9.301, 16.119], [2.084, 3.583, 13.645], [1.221, 10.423, 16.045], [9.286, 4.386, 16.237], [7.783, 0.287, 15.701], [2.609, 6.21, 15.774], [4.101, 7.232, 15.681], [10.143, 8.574, 14.135]]}, "run_times": ["melt and quench of 2 cells with the learned potential PET-MAD, 64 runs (164 atoms): 2,127 to 5,883 s each on 4 vCPUs (AMD EPYC, Intel Xeon).", "r²SCAN relaxation, 125 runs (164 atoms): 100 to 627 s each on 16 vCPUs (AMD EPYC, Intel Xeon).", "HSE06 single point, 4 runs (164 atoms): 667 to 823 s each on 16 vCPUs (AMD EPYC, Intel Xeon)."]}